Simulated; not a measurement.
{"formula": "UCu4Ag", "space_group": "F-43m", "property": "surface energy and work function", "of": {"face": "(1 1 0)", "termination": "half a plane of Cu, with UCu2Ag at 1.28 Å beneath it as cut"}, "method": {"name": "r²SCAN on a slab", "program": "dft", "known_error": "In our r²SCAN tests on four faces of Fe and Ni, work functions were 0.25 to 1.0 eV too low, and Fe's mean surface energy matched measurement; other magnets' are untested."}, "notes": ["The slab was started in the crystal's magnetic order, and no other was tried at the face.", "Its f electrons can settle in other orbitals than the crystal's, which isn't checked directly. In our tests that moved a metal's surface energy by about 0.1 J/m², and made an oxide's far too high.", "The surface stress is rough: in our test on one face of a metal, it went from 0.8 to 1.9 N/m with the mesh and the thickness.", "The moments are sizes, for each element's outermost atoms, however deep those lie. Each is within a sphere whose radius is about 0.4 of its atom's shortest bond, so a change in that bond at the face changes the value by that alone.", "The cut leaves half of one plane on each side, and a face that ends in a whole plane can have very different values.", "The cut breaks 22.2 Cu–Ag (2.96 Å), 16.6 Cu–Cu (2.50 Å), 16.6 U–Cu (2.96 Å) and 5.5 U–Ag (3.09 Å) bonds per nm², for the two new faces together.", "The slab is bare and stoichiometric. A learned potential (PET-OMat) chose its cut and starting positions, from which r²SCAN relaxed it. A reconstruction may have been missed, and no other thickness was tried.", "The values leave out spin–orbit coupling.", "The remaining notes are on the crystal's structure and ground state.", "A partly filled 5f shell has several states in r²SCAN, and a calculation can end in one that is up to 0.1 eV per atom above the lowest, with another gap and another ranking of the magnetic orders. In our tests, r²SCAN's volumes for metals with moments on uranium ran from 4% too small to 7% too large.", "DFT can miss strong correlation in the 5f bands of uranium, so the real states at the Fermi level may be quite different.", "r²SCAN can give a metal moments that are too large, or that the real one lacks, and can choose the wrong order."], "caution": "The crystal's structure or ground state is in some doubt; see the notes after the results.", "structure": {"cell": {"a": 7.143}, "sites": [["U", "4a", 0, 0, 0], ["Cu", "16e", 0.6237, 0.6237, 0.6237], ["Ag", "4c", 0.25, 0.25, 0.25]], "relaxed_in": "r²SCAN", "starting_structure": "a calculated one from the Materials Project", "slab": {"atoms": 72, "thickness_A": 15.2, "surface_cell": {"a": 8.75, "b": 8.75, "gamma": 70.5}}}, "values": {"surface_energy_J_per_m2": 1.62, "work_function_eV": 4.05, "tensile_surface_stress_averaged_over_directions_N_per_m": 1.0, "outer_atoms_move_out_from_slab_middle_A": {"Cu": -0.19}, "moment_within_spheres_of_topmost_atoms_μB": {"U": 2.58}, "their_moment_within_spheres_in_the_crystal_μB": {"U": 2.3}}, "ground_state": {"method": "r²SCAN", "program": "dft", "energy_above_hull_meV_per_atom": 0, "magnetic_order": "antiferromagnetic"}, "notes_on_the_results": {"notes": ["Another cut of this face gives 1.62 J/m², as the mean of its two sides.", "The remaining notes are on the crystal's structure and ground state.", "The ground state's moments on uranium are the spins alone, without the orbital moments that spin–orbit coupling brings. The real moments on uranium, and their order, may be quite different, and in many such metals they vanish."]}, "run_times": {"this_property": ["The learned potential PET-OMat, first guess at the structure, which DFT may not use (24 atoms): 12 s on 4 vCPUs (Intel Xeon).", "The learned potential PET-OMat, screening and relaxations of candidate slabs, 3 runs (at most 96 atoms): from 54 s (1 face) to 2.0 min (5 faces) on 16 vCPUs (Intel Xeon), summing to 4.0 min.", "r²SCAN relaxation in a fixed cell, with its SCF unconverged, 2 runs (72 atoms, 20 k-points, spin-polarised, cell with vacuum): 2.4 to 5.1 h each on 16 vCPUs (AMD EPYC).", "r²SCAN relaxation in a fixed cell, out of memory (72 atoms, 20 k-points, spin-polarised, cell with vacuum): 2 s on 32 vCPUs (AMD EPYC).", "r²SCAN relaxation in a fixed cell (72 atoms, 20 k-points, spin-polarised, cell with vacuum, 5 steps): 36 min on 32 vCPUs (Intel Xeon).", "r²SCAN relaxation in a fixed cell, 4 runs (spin-polarised, cell with vacuum): from 7.1 min (48 atoms, 36 k-points, 4 steps) to 49 min (72 atoms, 25 k-points, 7 steps) on 16 vCPUs, summing to 95 min.", "r²SCAN single point, 6 runs (spin-polarised): from 16 min (24 atoms, 640 k-points) to 55 min (24 atoms, 672 k-points) on 16 vCPUs, summing to 2.9 h.", "r²SCAN single point (72 atoms, 49 k-points, spin-polarised, cell with vacuum): 55 min on 32 vCPUs (Intel Xeon).", "r²SCAN single point, with its SCF unconverged, 2 runs (48 atoms, 64 k-points, spin-polarised, cell with vacuum): 1.9 to 5.0 h each on 32 vCPUs (Intel Xeon).", "r²SCAN single point, out of memory (48 atoms, 64 k-points, spin-polarised, cell with vacuum): 2 s on 32 vCPUs (Intel Xeon).", "Together these used 459 vCPU-hours.", "These runs were for 6 cuts of its faces together."]}}